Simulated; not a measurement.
{"formula": "RbK5Bi2", "space_group": "P3m1", "property": "band gap", "method": {"name": "HSE06, without phonons or spin–orbit coupling, but for the values that name the coupling", "program": "dft", "known_error": "In our tests on 56 compounds of Tl, Pb or Bi, HSE06 without spin–orbit coupling missed the measured gap by 0.5 eV on average, and was usually too wide."}, "notes": ["The change that spin–orbit coupling makes to the gap is from HSE06 made self-consistent with it.", "In our tests on 16 gaps under 4 eV, HSE06 with the coupling was 0.2 eV narrower than measured on average, and it can be 1 eV narrower in an ionic crystal."], "caution": "Some of these results are doubtful; see the notes after them.", "values": {"band_gap_eV": 0.48, "gap_type": "indirect", "valence_top_at": "H", "conduction_bottom_at": "Γ", "least_direct_gap_eV": 0.52, "least_direct_gap_at": "Γ", "band_gap_with_spin_orbit_eV": 0.0}, "structure": {"cell": {"a": 6.152, "c": 11.002}, "sites": [["Rb", "1a", 0, 0, 0], ["K", "1a", 0, 0, 0.3333], ["K", "1b", "1/3", "2/3", 0.4967], ["K", "1b", "1/3", "2/3", 0.8313], ["K", "1c", "2/3", "1/3", 0.1733], ["K", "1c", "2/3", "1/3", 0.6581], ["Bi", "1a", 0, 0, 0.6608], ["Bi", "1b", "1/3", "2/3", 0.1682]], "relaxed_in": "r²SCAN+rVV10", "starting_structure": "a calculated one from the Open Quantum Materials Database"}, "ground_state": {"method": "r²SCAN+rVV10", "program": "dft", "energy_above_hull_meV_per_atom": 11, "band_gap_eV": 0.37, "band_gap_with_spin_orbit_eV": 0.0, "magnetic_order": "none"}, "notes_on_the_results": {"notes": ["With the coupling, any gap is under 0.05 eV.", "The remaining notes are on the crystal's structure and ground state.", "Spin–orbit coupling takes the ground state's density of states at the Fermi level from 0.00 to 0.24 per eV per atom."]}, "run_times": {"this_property": ["HSE06 single point with band energies, 3 runs (8 atoms): from 30 s (18 k-points, bands at 3 k-points) to 1.7 min (75 k-points, bands at 6 k-points) on 16 vCPUs (Intel Xeon), summing to 3.1 min.", "HSE06+SOC single point with band energies (8 atoms, 36 k-points, bands at 1 k-point): 1.7 min on 32 vCPUs (Intel Xeon).", "Together these used 1.7 vCPU-hours."]}}